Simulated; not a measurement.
{"formula": "LiFePO4", "space_group": "Pnma", "property": "the gap and the moments in HISS, a hybrid with two range separations", "method": {"name": "a middle-range hybrid, starting from the crystal as relaxed in r²SCAN+U (U = 2.5 eV on Fe)", "program": "dft", "run_in": "HISS", "in_general": "HISS has exact exchange only at middle range (Lucero et al., 2012). Spin–orbit coupling and zero-point motion are left out. Allowing for those, in our tests it usually beat HSE06 in main-group semiconductors above 1.5 eV (tetrahedral ones mostly within 0.3), copper and silver halides, and wide-gap ionic crystals, though there it stays too narrow. Narrower gaps were too wide, and transition-metal oxides' by up to 3 eV. The DFT code gives the levels and the moments, and our own scripts find the band edges among them.", "caveats": ["The authors of HISS fitted its three parameters partly to the band gaps of a small set of solids, and this crystal may have been among them."]}, "notes": ["The DFT code calculated the crystal as relaxed in r²SCAN+U, with no atom moved and in its magnetic order, in HISS, which has exact exchange only at middle range, on PBE: at most 36%, where two electrons are 0.8 Å apart, and none where they meet or are far apart."], "structure": {"cell": {"a": 10.317, "b": 6.009, "c": 4.688}, "sites": [["Li", "4a", 0, 0, 0], ["Fe", "4c", 0.2186, 0.25, 0.4716], ["P", "4c", 0.4063, 0.25, 0.9169], ["O", "4c", 0.044, 0.25, 0.7102], ["O", "4c", 0.4051, 0.25, 0.2419], ["O", "8d", 0.1651, 0.5462, 0.2843]], "relaxed_in": "r²SCAN+U (U = 2.5 eV on Fe)", "starting_structure": "a measured one from the Crystallography Open Database"}, "values": {"band_gap_by_HISS_in_eV": 5.7, "excess_of_the_least_direct_gap_over_the_band_gap_by_HISS_in_eV": 0.03}, "notes_on_the_results": {"notes": ["Band gap (HISS): 5.70 eV, indirect, from the zone-boundary point k = (0, 0.5, 0.5) to Γ. The least direct gap is 5.73 eV, at Γ. r²SCAN+U's own gap is 3.43 eV, and its least direct gap is 3.46 eV. Here k is in the reciprocal axes of the conventional cell.", "Moments in HISS: Fe 3.48 (3.46 before) μB, with a net moment of 0.00 μB per formula unit."]}, "run_times": {"this_calculation": ["HISS single point with band energies (28 atoms, 16 k-points, bands at 4 k-points, spin-polarised): 3.0 min on 16 vCPUs (AMD EPYC)."]}}